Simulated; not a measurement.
{"formula": "Li5SbO5", "space_group": "C2/m", "property": "elastic stiffness", "method": {"name": "r²SCAN, from the stresses under strains of about 1% with the atoms relaxed, at 0 K", "program": "dft", "known_error": "In our tests of r²SCAN on semiconductors and insulators without moments, the bulk modulus was typically 6% from the measured one (167 crystals), and the shear modulus 4%, mostly too high (57)."}, "notes": ["The constants are the independent ones, in Voigt's notation, with x along a and y in the plane of a and b.", "The first three moduli are a polycrystal's, as Hill's means of Reuss's and Voigt's bounds, and they give the sound speeds and the Debye temperature. The hydrostatic bulk modulus is a single crystal's, in the limit of zero pressure. The minimum conductivity is Cahill's estimate of what vibrations alone would carry in the same solid fully disordered, at high temperature, and isn't the crystal's.", "An elastically stable crystal can still have unstable vibrations.", "The values leave out spin–orbit coupling.", "The remaining notes are on the crystal's structure and ground state.", "The gap in r²SCAN is typically 20 to 30% too narrow, by our tests."], "structure": {"cell": {"a": 9.676, "b": 4.006, "c": 5.794, "beta": 108.88}, "sites": [["Li", "2a", 0, 0, 0], ["Li", "4i", 0.2867, 0, 0.1555], ["Li", "4i", 0.3108, 0, 0.6401], ["Sb", "2c", 0, 0, 0.5], ["O", "2d", 0, 0.5, 0.5], ["O", "4i", 0.1446, 0, 0.3264], ["O", "4i", 0.1571, 0, 0.8174]], "relaxed_in": "r²SCAN", "starting_structure": "a measured one from the Crystallography Open Database"}, "values": {"bulk_modulus_GPa": 103, "shear_modulus_GPa": 71.8, "young_modulus_GPa": 175, "poisson_ratio": 0.22, "elastically_stable": true, "elastic_constants_GPa": {"C11": 175, "C12": 66.3, "C13": 33.3, "C22": 244, "C23": 46.0, "C33": 228, "C44": 58.5, "C55": 56.0, "C66": 91.1, "C15": 3.1, "C25": 15.1, "C35": -10.2, "C46": 10.9}, "density_g_per_cm3": 3.69, "hydrostatic_bulk_modulus_GPa": 102, "bulk_modulus_bounds_GPa": [102, 104], "shear_modulus_bounds_GPa": [69.1, 74.6], "universal_anisotropy_index": 0.42, "bulk_over_shear_modulus": 1.43, "young_moduli_along_x_y_z_GPa": [155, 209, 214], "linear_compressibilities_along_x_y_z_per_TPa": [4.2, 2.36, 3.28], "longitudinal_sound_speed_km_per_s": 7.33, "transverse_sound_speed_km_per_s": 4.41, "mean_sound_speed_km_per_s": 4.88, "debye_temperature_K": 682, "minimum_lattice_thermal_conductivity_W_per_m_K": 2.0}, "ground_state": {"method": "r²SCAN", "program": "dft", "energy_above_hull_meV_per_atom": 0, "magnetic_order": "none"}, "run_times": {"this_property": ["r²SCAN relaxation in a fixed cell for the elastic constants, 9 runs (11 atoms, 200 k-points): from 5 s (1 step) to 15 s (4 steps) on 16 vCPUs (AMD EPYC), summing to 95 s."]}}